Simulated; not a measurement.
{"series": "Mo(N(CH3)2)* → Mo* + N(CH3)2* on Mo(110)", "what_changes": "the layer that covers the face", "about": "These values are gathered from the members' own records, and the series may have further members that aren't given here. A pair of members is compared in the methods that have both. The methods disagree on it if two put it in opposite orders, each by more than any stated margin, and it's otherwise too close to tell if one is within that margin. Signs are counted likewise. A percentage is null where the mean size is within the margin. Agreement between methods doesn't show that they're right.", "quantities": [{"quantity": "the top above the reactants, in eV", "methods_and_checks": ["Plane-wave PAW DFT. rev-vdW-DF2 made the structures and vibrations, from starts that learned potentials proposed, and r²SCAN+rVV10, optB88-vdW and RPBE are single points on those structures. optB88-vdW is close kin to rev-vdW-DF2, so their agreement shows little. RPBE has no dispersion, so it binds large fragments too weakly, to the slab and to each other. A star marks what is adsorbed. Energies are electronic, with no zero-point energy unless they say so. PET-MAD ran with D3 dispersion. A covered cell keeps its whole layer, and no barrier to getting through that is counted. Against 15 barriers of small molecules on Ru, Rh, Ir and NiAl, derived from measurements (three are those of functionals that match molecular beams, one of them RPBE), the mean absolute error was 0.41 eV (46% of the mean size) in rev-vdW-DF2, 0.50 (55%) in r²SCAN+rVV10, 0.35 (39%) in optB88-vdW and 0.16 (18%) in RPBE. On average rev-vdW-DF2 put the 7 from the gas 0.56 eV (77%) too low, the 5 splittings on the surface 0.29 eV (31%) too low and the 3 recombinations 0.28 eV (22%) too high. In rev-vdW-DF2, 29 differences between them of over 0.2 eV (0.87 on average) were 58% off, and 86% had the right sign. So rev-vdW-DF2 missed our pass mark (0.2 eV and 25%, with differences under 50% off and 85% right in sign). RPBE met it. Trends between faces are barely tested. No measured case had a halogen, a precursor or a large ligand, or was on Mo or a silicide. That check is of clean faces. Among spectators only two values were checked, water's binding among O on Ru and CO's barrier to burning among O on Rh (with 0.44 of a layer, against the measured 0.5), and the mean absolute error was 0.18 eV (20% of the mean size) in rev-vdW-DF2, 0.33 (37%) in r²SCAN+rVV10, 0.18 (21%) in optB88-vdW and 0.27 (30%) in RPBE. These are too few for a pass."], "members": [{"member": "none", "rev-vdW-DF2": 0.48, "r²SCAN+rVV10": 0.46, "optB88-vdW": 0.48, "RPBE": 0.55}, {"member": "O*, 12 in the cell, or 10.7 a nm²", "note": "Its own record lists doubts. ", "rev-vdW-DF2": 1.5, "r²SCAN+rVV10": 1.56, "optB88-vdW": 1.46, "RPBE": 1.74}], "agreement": {"margin": 0.05, "all methods but RPBE": {"on_each_member's_sign": {"agree": 2, "disagree": 0}, "on_each_pair's_order": {"agree": 1, "disagree": 0}}, "all methods": {"on_each_member's_sign": {"agree": 2, "disagree": 0}, "on_each_pair's_order": {"agree": 1, "disagree": 0}}, "r²SCAN+rVV10 against rev-vdW-DF2": {"on_each_member's_sign": {"agree": 2, "disagree": 0}, "on_each_pair's_order": {"agree": 1, "disagree": 0}, "mean_difference": 0.02, "mean_absolute_difference_as_percent_of_the_mean_size": 4.0, "mean_absolute_difference_in_changes_between_members_as_percent_of_their_mean_size": 7.8}, "optB88-vdW against rev-vdW-DF2": {"on_each_member's_sign": {"agree": 2, "disagree": 0}, "on_each_pair's_order": {"agree": 1, "disagree": 0}, "mean_difference": -0.02, "mean_absolute_difference_as_percent_of_the_mean_size": 2.0, "mean_absolute_difference_in_changes_between_members_as_percent_of_their_mean_size": 3.9}, "RPBE against rev-vdW-DF2": {"on_each_member's_sign": {"agree": 2, "disagree": 0}, "on_each_pair's_order": {"agree": 1, "disagree": 0}, "mean_difference": 0.155, "mean_absolute_difference_as_percent_of_the_mean_size": 15.7, "mean_absolute_difference_in_changes_between_members_as_percent_of_their_mean_size": 16.7}}}]}